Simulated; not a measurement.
{"formula": "LaY3O6", "space_group": "Ia-3", "property": "surface energy and band edges", "of": {"face": "(1 1 0)", "terminations": ["YO, with O at 0.11 Å and Y2O2 at 0.22 Å beneath it as cut", "O, with YO at 0.11 Å, O at 0.20 Å and 2 La at 0.32 Å beneath it as cut"]}, "method": {"name": "r²SCAN on a slab, with HSE06 for the band edges that are marked so", "program": "dft", "known_error": "In our tests on ten faces, ionisation energies were on average 0.4 eV off in HSE06 and 0.8 in r²SCAN, and up to 1.1 and 1.7 too low (MgO), and seven faces' affinities 0.3 and 0.4 eV off on average, and up to 0.9 and 1.2; the surface energy is untested."}, "notes": ["The band edges are the crystal's own, and leave out the face's states in the gap, which either side may hold.", "The cut breaks 10.9 Y–O (2.25 to 2.40 Å) and 3.6 La–O (2.41 Å) bonds per nm², for the two new faces together.", "The slab's two sides differ, so its energy and stress are their means, and any pair of numbers is in the order of the terminations.", "The slab is bare and stoichiometric. A learned potential (PET-OMat) chose its cut and starting positions, from which r²SCAN relaxed it, with its middle held. A reconstruction may have been missed.", "The remaining notes are on the crystal's structure and ground state.", "The gap in r²SCAN is typically 20 to 30% too narrow, by our tests."], "caution": "Some of these results are doubtful; see the notes after them.", "structure": {"cell": {"a": 10.801}, "sites": [["La", "8a", 0, 0, 0], ["Y", "24d", 0.2787, 0, 0.25], ["O", "48e", 0.1046, 0.1466, 0.6312]], "relaxed_in": "r²SCAN", "starting_structure": "an ordered model of a disordered alloy, made by putting other elements into a structure from the Materials Project or the Crystallography Open Database and relaxing it with the learned potential PET-OMat", "slab": {"atoms": 120, "thickness_A": 22.9, "surface_cell": {"a": 9.35, "b": 9.35, "gamma": 109.5}}}, "values": {"mean_surface_energy_J_per_m2": 1.19, "ionisation_energy_eV": [5.08, 4.59], "electron_affinity_eV": [0.54, 0.05], "ionisation_energy_hse06_eV": [5.75, 5.23], "electron_affinity_hse06_eV": [0.27, -0.25], "filled_surface_states_above_valence_top_eV": 0.24, "empty_surface_states_below_conduction_bottom_eV": 0.92, "mean_tensile_surface_stress_averaged_over_directions_N_per_m": 0.4, "outer_atoms_move_out_from_slab_middle_A": [{"Y": -0.2, "O": -0.09}, {"O": -0.12}]}, "ground_state": {"method": "r²SCAN", "program": "dft", "energy_above_hull_meV_per_atom": 26, "magnetic_order": "none"}, "notes_on_the_results": {"notes": ["The lowest of the face's empty states lies only 0.97 eV under the lower of the two vacuum levels. If it's on that side, it may reach well outside the face."]}, "run_times": {"this_property": ["The learned potential PET-OMat, first guess at the structure, which DFT may not use (40 atoms): 25 s on 4 vCPUs (AMD EPYC).", "The learned potential PET-OMat, screening and relaxations of candidate slabs, 4 runs: from 84 s (at most 128 atoms, 1 face) to 3.7 min (at most 200 atoms, 3 faces) on 16 vCPUs (AMD EPYC), summing to 10 min.", "r²SCAN relaxation in a fixed cell, 6 runs (4 k-points, cell with vacuum): from 34 s (80 atoms, 4 steps) to 3.0 min (240 atoms, 6 steps) on 16 vCPUs (AMD EPYC), summing to 8.3 min.", "r²SCAN single point, 10 runs (cell with vacuum): from 29 s (80 atoms, 4 k-points) to 2.2 min (120 atoms, 9 k-points) on 16 vCPUs (AMD EPYC), summing to 11 min.", "r²SCAN single point, 3 runs (40 atoms): from 17 s (32 k-points) to 39 s (36 k-points) on 4 vCPUs (AMD EPYC), summing to 84 s.", "r²SCAN single point with band energies, 3 runs (cell with vacuum): from 2.9 min (120 atoms, 4 k-points, bands at 12 k-points) to 5.3 min (240 atoms, 4 k-points, bands at 6 k-points) on 16 vCPUs (AMD EPYC), summing to 12 min.", "r²SCAN single point with band energies, 2 runs (40 atoms, bands at 1 k-point): 10 s (2×2×2 k-mesh) and 13 s (3×3×3 k-mesh) on 4 vCPUs (AMD EPYC).", "HSE06 single point with band energies (40 atoms, 2×2×2 k-mesh, bands at 2 k-points): 30 s on 16 vCPUs (AMD EPYC).", "HSE06 single point, 3 runs (cell with vacuum): from 38 min (160 atoms, 1 k-point) to 55 min (80 atoms, 4 k-points) on 32 vCPUs, summing to 2.3 h.", "Together these used 83 vCPU-hours.", "These runs were for 3 cuts of its faces together."]}}